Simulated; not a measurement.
{"formula": "Ba2Au6GeSb", "space_group": "C2/m", "property": "plasma frequency and Fermi velocity", "method": {"name": "r²SCAN", "program": "The DFT code and BoltzTraP2 26.3.1", "known_error": "In our tests on 28 metals, its plasma frequencies missed the measured ones by 13% in the median and were mostly too high, most of all in the magnets Fe and FeSn, at 1.7 and 2.6 times the measured."}, "notes": ["BoltzTraP2 interpolated the bands from 1663 irreducible k-points. The sums over the Fermi surface are at 300 K, without spin–orbit coupling. The plasma frequency is Drude's, unscreened. All electrons are taken to have one mean free path λ, which isn't calculated. Correlations that make electrons heavier are left out."], "structure": {"cell": {"a": 13.238, "b": 5.72, "c": 9.145, "beta": 131.89}, "sites": [["Ba", "4i", 0.2443, 0, 0.7068], ["Au", "4i", 0.2475, 0, 0.1019], ["Au", "8j", 0.0056, 0.2509, 0.7713], ["Ge", "2a", 0, 0, 0], ["Sb", "2d", 0, 0.5, 0.5]], "relaxed_in": "r²SCAN", "starting_structure": "a calculated one from the Alexandria database"}, "values": {"plasma_frequency_eV": 4.26, "rms_fermi_velocity_1e5_m_per_s": 7.27, "resistivity_times_mean_free_path_1e-16_ohm_m2": 21.2, "lowest_plasma_frequency_eV": 3.0, "highest_plasma_frequency_eV": 5.66, "resistivity_times_mean_free_path_along_best_axis_1e-16_ohm_m2": 13.3, "resistivity_times_mean_free_path_along_worst_axis_1e-16_ohm_m2": 33.4}, "ground_state": {"method": "r²SCAN", "program": "dft", "energy_above_hull_meV_per_atom": 122, "magnetic_order": "none"}, "notes_on_the_results": {"notes": ["The plasma frequency is 5.66 eV along c, 3.66 along b and 3.00 normal to the bc plane, with a root mean square of 4.26. On their own k-mesh, these sums have 0.34 states per eV and atom at the Fermi level.", "The resistivity times λ is 13.3 × 10⁻¹⁶ Ω m² along c, 27.8 along b and 33.4 normal to the bc plane, with a harmonic mean of 21.2."]}, "run_times": {"this_property": ["r²SCAN single point with band energies, 8 runs (10 atoms, 180 k-points): from 21 s (bands at 82 k-points) to 59 s (bands at 831 k-points) on 16 vCPUs (Intel Xeon), summing to 6.0 min.", "BoltzTraP2, band interpolation and Boltzmann transport, 4 runs (10 atoms, 5 bands): from 4 s (82 irreducible k-points) to 19 s (1,663 irreducible k-points) on 4 vCPUs (AMD EPYC), summing to 34 s.", "Together these used 99 vCPU-minutes."]}}